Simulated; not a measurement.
{"formula": "RbKGeSeS2", "space_group": "C2/m", "property": "electric field gradients and quadrupole couplings", "method": {"name": "r²SCAN+rVV10", "program": "dft", "known_error": "In our tests on 74 crystals, 83 quadrupole couplings of various elements lay typically 10% from the measured ones, and within 25% four times in five, though small ones can be far off."}, "notes": ["The gradients are for atoms at rest. Vzz is the tensor's principal value of largest size. A coupling is the size of eQVzz/h, for the isotope's tabulated quadrupole moment Q (Stone, IAEA, INDC(NDS)-0833, 2021). A site's number counts its element's sites in the structure's order.", "The remaining notes are on the crystal's structure and ground state.", "The gap in r²SCAN+rVV10 is typically 20 to 30% too narrow, by our tests."], "caution": "Some of these results are doubtful; see the notes after them.", "values": {"sites": {"Rb": {"Vzz_1e21_V_per_m2": 3.41, "asymmetry": 0.4, "isotope": "87Rb", "quadrupole_coupling_size_MHz": 11.0, "highest_NQR_line_MHz": 5.64}, "K": {"Vzz_1e21_V_per_m2": -0.82, "asymmetry": 0.95, "Vzz_axis": "at 33° to its shortest bond (to S)", "isotope": "39K", "quadrupole_coupling_size_MHz": 1.2, "highest_NQR_line_MHz": 0.682}, "Ge": {"Vzz_1e21_V_per_m2": -8.63, "asymmetry": 0.76, "isotope": "73Ge", "quadrupole_coupling_size_MHz": 40.9, "highest_NQR_line_MHz": 6.49}, "Se": {"Vzz_1e21_V_per_m2": 39.2, "asymmetry": 0.09}, "S1": {"Vzz_1e21_V_per_m2": -14.5, "asymmetry": 0.51, "isotope": "33S", "quadrupole_coupling_size_MHz": 24.4, "highest_NQR_line_MHz": 12.7}, "S2": {"Vzz_1e21_V_per_m2": 16.7, "asymmetry": 0.13, "isotope": "33S", "quadrupole_coupling_size_MHz": 28.1, "highest_NQR_line_MHz": 14.1}}}, "structure": {"cell": {"a": 13.592, "b": 6.854, "c": 9.684, "beta": 126.88}, "sites": [["Rb", "4i", 0.1873, 0, 0.8074], ["K", "4i", 0.4126, 0, 0.641], ["Ge", "4i", 0.1217, 0, 0.1884], ["Se", "4i", 0.3098, 0, 0.2391], ["S", "4g", 0, 0.2459, 0], ["S", "4i", 0.1195, 0, 0.409]], "relaxed_in": "r²SCAN+rVV10", "starting_structure": "a calculated one from the Open Quantum Materials Database"}, "ground_state": {"method": "r²SCAN+rVV10", "program": "dft", "energy_above_hull_meV_per_atom": 5, "magnetic_order": "none"}, "notes_on_the_results": {"notes": ["Where the asymmetry is near 1, Vzz's sign and axis say little."]}, "run_times": {"this_property": ["r²SCAN+rVV10 single point with electric field gradients (12 atoms, 120 k-points): 12 s on 16 vCPUs (Intel Xeon)."]}}